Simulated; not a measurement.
{"formula": "Tl2PdF8", "space_group": "C2/m", "property": "altermagnetism and spin splitting", "method": {"name": "r²SCAN", "program": "dft", "known_error": "Its classing of a given order agreed with a second analysis for all 137 antiferromagnets in our tests, so it is as sure as the calculated order and structure."}, "notes": ["The values leave out spin–orbit coupling.", "The remaining notes are on the crystal's structure and ground state.", "r²SCAN can choose the wrong magnetic order, or give one to a crystal that really has none."], "caution": "The crystal's structure or ground state is in some doubt; see the notes after the results.", "values": {"is_altermagnet": false, "largest_spin_moment_within_a_sphere_μB": 1.34}, "structure": {"cell": {"a": 9.336, "b": 6.949, "c": 5.027, "beta": 105.8}, "sites": [["Tl", "4i", 0.3248, 0, 0.5775], ["Pd", "2a", 0, 0, 0], ["F", "4i", 0.1381, 0, 0.7344], ["F", "4i", 0.4328, 0, 0.235], ["F", "8j", 0.1555, 0.1972, 0.263]], "relaxed_in": "r²SCAN", "starting_structure": "a calculated one from the Alexandria database"}, "ground_state": {"method": "r²SCAN", "program": "dft", "energy_above_hull_meV_per_atom": 30, "magnetic_order": "antiferromagnetic"}, "notes_on_the_results": {"notes": ["In the calculated order, spins are parallel out to 5.03 Å, and opposed in all of the Pd–Pd pairs at 5.82 Å and in all at 6.81 Å. The real crystal's pattern can be another.", "It isn't an altermagnet, since a translation takes one spin's atoms to the other's, which makes the two spins' bands the same at every k-point. None of the orders that were searched is one.", "The remaining notes are on the crystal's structure and ground state.", "Without a U, the gap in r²SCAN of a compound with moments on an open d shell can be several times too narrow."]}}